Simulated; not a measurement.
{"property": "binding of a point defect to a dislocation", "host": "GaP", "host_structure": "zinc-blende", "dislocation": "90° Shockley partial", "burgers_vector": "1/6⟨112⟩, 2.23 Å long", "line": "⟨110⟩", "glide_plane": "{111}", "core": "Ga core", "form": "glide set, with the double-period reconstruction", "defect": "interstitial H", "series": ["Interstitials at the 90° Shockley partial (Ga core; double period) in GaP, by defect", "Interstitial H at the dislocations of GaP, by dislocation"], "definition": "The defect's energy in the perfect crystal less that at its best place found at the core, each over the same cell without it, so that a positive value means attraction. The defect is defined by the atoms added and removed, and may take any shape. The main value has the Fermi level at the middle of each method's own gap, and on each side the charge that HSE06 makes stable there, among those found. The cores' own bands keep their filling.", "cell": "A periodic cell of 576 atoms, 15.4 Å long along the line, has two straight dislocations of opposite sign, joined by a ribbon of intrinsic stacking fault. Each lies 19 Å from the nearest other, and the cell was strained to cancel its mean stress, except along the line. The two cores are chemically unlike, and can carry opposite charges, which shifts each one's electrostatic potential. One dislocation takes the defect.", "method": "Plane-wave PAW DFT in our DFT code, at 0 K, with no vibrations or spin–orbit coupling. Every run has a cutoff of 330 eV (the middle of its fade, and below the program's default for many elements) and Gaussian smearing of 0.01 eV. r²SCAN relaxed the structures, at its own lattice. The values in HSE06 and a dielectric-dependent r²SCAN hybrid (10.7% exact exchange, which is 1/ε∞ in r²SCAN) are single points on those. Each supercell's energy follows our DFT code's search for lower electronic states, magnetic ones included. The reference is a perfect supercell of 576 atoms with the same length along the line. Forces are under 0.02 eV/Å, at the k-point (¼, ¼, ¼). Charged cells have Kumagai and Oba's correction, with r²SCAN's static permittivity (a mean of 11.4), and the two cells are aligned by the potential at the atoms farthest from the cores. A charge counts only where our own test finds its carriers bound to the defect, and not spread through the cell or along a core. A carrier that only a hybrid's own relaxation would trap is missed.", "search": "At the core the learned potential PET-MAD made 96 relaxations, from unlike hollows and other places and from random leaps. At each charge of the main search another learned potential relaxed 76 starts. DFT relaxed 20 structures: the lowest of those, and at other charges its own lowest and some with a bond opened, and some for their likeness to the crystal's best. The perfect crystal was searched likewise, with 10 in DFT.", "known_errors": "This kind of calculation missed its small check against measurements. In Si, r²SCAN binds neutral O 44% and neutral B 90% more strongly than measured, and neutral Au 53% more weakly, though measurements average over sites. A weaker check of sites, mostly against images of nitride alloys, passed with 9 of 10: in eight cases in GaN, AlN and diamond (four from one experiment) r²SCAN puts the solute on the observed side of the core, as its size alone would, and in GaN it picks the dislocation that gathers more Al, but not the one that gathers more Mg. Binding energies in other hosts, and the charge levels, are unchecked. In 15 repeats, a cell with 1.8 times the atoms changed r²SCAN's binding by 0.025 eV (3%) on average, and by up to 0.08 eV (20%) for a charged dopant in GaAs. In 5, a longer line changed it by 0.016 eV (1%) on average. In 29 random cases, two searches from different seeds, one twice as wide and neither with exchanges of atoms, gave main values within 0.05 eV in 25. For a vacancy and an interstitial in SiC they differed by 0.6 and 0.7 eV (19 and 66%). In 6 cases the energy at some charge differed by over 0.1 eV, so the other charges and the levels are less sure. On 67 bindings in 14 semiconductors, r²SCAN in VASP differed by 0.024 eV (2%) on average, and at most by 0.18 eV (43%), for Cu in InP. That leaves out five in which VASP ended in another spin state, and those in which it gave no value. In 58 tests of r²SCAN, PBEsol and RPBE on small cells, these settings gave forces within 0.5% of those at 600 eV with the default cores.", "doubts": ["A charged defect's binding here includes the electrostatic potential of a charged line, which depends on the distance to the other core, and in a real crystal on its screening."], "charge": {"at_the_core": 1, "in_the_perfect_crystal": 1}, "binding_energy_eV": {"r²SCAN": 1.63, "HSE06": 1.64, "dielectric-dependent r²SCAN hybrid": 1.68}, "agreement": "All find attraction. They span 0.05 eV, or 3% of their mean size.", "by_charge": {"+3": {"r²SCAN at the core": "2 Ga at 1.64–1.72 Å, 0.0 μB, but not stable while the clean core is neutral, so the core itself may hold these carriers", "r²SCAN in the perfect crystal": "not calculated"}, "+2": {"r²SCAN at the core": "2 Ga at 1.63–1.72 Å, 1.0 μB, but not stable while the clean core is neutral, so the core itself may hold these carriers", "r²SCAN in the perfect crystal": "not calculated"}, "+1": {"r²SCAN at the core": "2 Ga at 1.63–1.72 Å, 0.0 μB", "r²SCAN in the perfect crystal": "1 P at 1.42 Å, 0.0 μB", "binding_eV": {"r²SCAN": 1.63, "HSE06": 1.64}}, "0": {"r²SCAN at the core": "changes the other dislocation's bonds, probably by passing carriers to it", "r²SCAN in the perfect crystal": "1 P at 1.50 Å, 1.0 μB"}, "−1": {"r²SCAN at the core": "1 Ga at 1.71 Å, 0.0 μB, but not stable while the clean core is neutral, so the core itself may hold these carriers", "r²SCAN in the perfect crystal": "1 Ga at 1.72 Å, 0.0 μB"}}, "charge_levels": {"about": "Transitions between the charges that count, in eV above the perfect crystal's valence edge, so with no shallow, hydrogen-like ones. HSE06 has only the charges that r²SCAN makes stable, or nearly so, in or near its gap, at the core or in the crystal. The core's are given only within the window in which the clean core stays neutral, as judged by the clean array's bands and by opening a bond to trap two carriers.", "r²SCAN": {"crystal's_gap": 1.85, "in_the_perfect_crystal": {"+1/−1": 1.03}, "window": [0.45, 1.27], "at_the_core": "none found", "binding_eV_with_the_Fermi_level_at_the_window's_ends": [1.63, 1.15]}, "HSE06": {"crystal's_gap": 2.23, "in_the_perfect_crystal": {"+1/−1": 1.3}, "window": [0.75, 1.72], "at_the_core": "none found", "binding_eV_with_the_Fermi_level_at_the_window's_ends": [1.64, 0.81]}}, "by_place": {"about": "r²SCAN's binding at each unlike place that it relaxed, with the charge +1 there and in the perfect crystal.", "columns": ["x from the core's middle (Å)", "y", "the clean site's volume (% over the crystal's)", "nearest atoms", "binding (eV)"], "rows": [[-1.7, 0.5, 0.1, "2 Ga at 1.63–1.72 Å", 1.63], [1.5, 0.6, 0.5, "2 Ga at 1.63–1.72 Å", 1.62], [0.1, 0.1, 1.3, "1 P at 1.42 Å", 1.06], [-1.4, -2.8, 5.5, "1 P at 1.43 Å", 0.84]]}, "structures_in_r²SCAN": {"about": "Of the main states. Atoms are given in Å from the guest, with z along the line, and at the core y normal to {111}. The crystal's nearest neighbours are 2.36 Å apart. An interstitial's clean site is the six nearest atoms of the clean cell. A Löwdin charge depends on its basis, and suits only a comparison of the two places.", "clean_core": {"period_ang": 7.71, "in_7.71_ang_of_line": {"rings_of_3_4_5_or_7_atoms": {"5": 4, "7": 8}, "atoms_without_their_four_usual_neighbours": {"Ga bonded to 1 Ga and 3 P": 4}}, "shortest_and_longest_bonds_ang": {"Ga–P": [2.31, 2.51], "Ga–Ga": [2.46, 2.46]}, "least_and_greatest_bond_angle_deg": [93, 137]}, "at_the_core": {"ang_from_the_core's_middle": 1.8, "side": "the extra half-plane's (compressed)", "clean_site's_Voronoi_volume_percent_over_the_crystal's": 0.1, "electron's_potential_energy_at_the_clean_site_over_the_far_atoms'_eV": 0.64, "nearest_atoms": "2 Ga at 1.63–1.72 Å", "host_atoms_that_moved_over_0.3_bonds": 0, "Lowdin_charge_e": -0.11, "moment_added_to_the_cell_muB": 0.0, "charge_correction_eV": 0.07, "atoms": ["H 0.00 0.00 0.00", "Ga -1.56 0.24 -0.40", "Ga 1.40 0.21 0.99", "P 2.44 -0.75 -0.85", "P -2.46 -0.78 1.48", "P -1.66 2.54 -0.55", "P 1.61 2.49 1.31", "P 0.86 -0.78 3.04", "Ga 0.56 3.25 -0.64", "P -2.29 -0.75 -2.39", "Ga 1.83 -3.04 -0.61", "Ga -1.34 0.05 3.36", "P -0.58 -3.74 -0.52", "Ga 2.24 0.21 -3.09", "Ga -1.91 -3.10 1.39", "P 1.63 2.45 -2.57"]}, "in_the_perfect_crystal": {"nearest_atoms": "1 P at 1.42 Å", "host_atoms_that_moved_over_0.3_bonds": 0, "Lowdin_charge_e": -0.02, "moment_added_to_the_cell_muB": 0.0, "charge_correction_eV": 0.07, "atoms": ["H 0.00 0.00 0.00", "P 0.01 1.42 0.00", "Ga 0.02 -1.88 0.00", "Ga -1.14 1.93 -2.01", "Ga -1.14 1.93 2.01", "Ga 2.33 1.92 0.00", "P -2.27 -2.14 0.00", "P 1.16 -2.14 -1.98", "P 1.16 -2.14 1.98", "P -3.33 1.06 -1.93", "P -3.33 1.06 1.93", "P 0.02 1.06 -3.86", "P 0.02 1.06 3.86", "P 3.36 1.06 -1.93", "P 3.36 1.06 1.93", "Ga -3.33 -1.30 -1.96", "Ga -3.33 -1.30 1.96", "Ga -0.01 -1.30 -3.87", "Ga -0.01 -1.30 3.87", "Ga 3.38 -1.30 -1.91", "Ga 3.38 -1.30 1.92"]}}, "run_times": ["r²SCAN relaxation of the host alone in the dipole's cell, with a search for lower electronic states, in our DFT code (576 atoms): 44 s on one H200.", "a search of a defect's sites and shapes, with the learned potential PET-MAD, 2 runs (576 atoms): 633 to 1,140 s each on 16 vCPUs (AMD EPYC).", "r²SCAN relaxation of the defect in the dipole's cell, with a search for lower electronic states, in our DFT code, 20 runs (577 atoms): 45 to 137 s each on one H100.", "relaxations with a learned potential, and not DFT, 10 runs (577 atoms): 12 to 30 s each on one shared H100.", "r²SCAN relaxation of the host after the guest has left, in the dipole's cell, with a search for lower electronic states, in our DFT code (576 atoms): 60 s on one H100.", "HSE06 single point of the defect in the dipole's cell, with a search for lower electronic states, in our DFT code, 4 runs (577 atoms): 88 to 96 s each on one H100.", "HSE06 single point of the host alone in the dipole's cell, with a search for lower electronic states, in our DFT code (576 atoms): 79 s on one H200.", "r²SCAN relaxation of carriers that the clean core traps, in the dipole's cell, with a search for lower electronic states, in our DFT code, 2 runs (576 atoms): 54 to 75 s each on one H200.", "HSE06 single point of carriers that the clean core traps, in the dipole's cell, with a search for lower electronic states, in our DFT code (576 atoms): 81 s on one H200.", "dielectric-dependent r²SCAN hybrid single point of the defect in the dipole's cell, with a search for lower electronic states, in our DFT code (577 atoms): 118 s on one H100.", "dielectric-dependent r²SCAN hybrid single point of the host alone in the dipole's cell, with a search for lower electronic states, in our DFT code (576 atoms): 105 s on one H200.", "r²SCAN relaxation of the host alone in the perfect supercell, with a search for lower electronic states, in our DFT code (576 atoms): 35 s on one H200.", "r²SCAN relaxation of the defect in the perfect supercell, with a search for lower electronic states, in our DFT code, 10 runs (577 atoms): 42 to 92 s each on one H100.", "HSE06 single point of the defect in the perfect supercell, with a search for lower electronic states, in our DFT code, 2 runs (577 atoms): 89 to 92 s each on one H100.", "HSE06 single point of the host alone in the perfect supercell, with a search for lower electronic states, in our DFT code (576 atoms): 79 s on one H200.", "dielectric-dependent r²SCAN hybrid single point of the defect in the perfect supercell, with a search for lower electronic states, in our DFT code (577 atoms): 123 s on one H100.", "dielectric-dependent r²SCAN hybrid single point of the host alone in the perfect supercell, with a search for lower electronic states, in our DFT code (576 atoms): 112 s on one H200."]}